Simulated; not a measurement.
{"formula": "Na2Rh2US6", "space_group": "C2/m", "property": "Bader charges", "method": {"name": "r²SCAN, with Bader's analysis of the density", "program": "our DFT code", "known_error": "In our tests on over 100 crystals, our DFT code's and VASP's mean charges of an element differed by 0.01 e in the median, and by about 0.3 e at most, in perchlorates, where our DFT code's match a calculation with all the electrons."}, "notes": ["A Bader charge is not an oxidation state: in a salt it's usually smaller, and in an alloy it also counts how the atoms share the space.", "Our own script averages the atoms' charges, and gives any maximum of the density on a bond between two like atoms of a non-metal or metalloid to those atoms.", "The values leave out spin–orbit coupling.", "The remaining notes are on the crystal's structure and ground state.", "A partly filled 5f shell has several states in r²SCAN, and a calculation can end in one that is up to 0.1 eV per atom above the lowest, with another gap and another ranking of the magnetic orders.", "The ground state's moments on uranium are the spins alone, without the orbital moments that spin–orbit coupling brings. The real moments on uranium, and their order, may be quite different, or they may vanish.", "r²SCAN puts the filled 5f levels of uranium too high and the empty ones too low, so the real gap may be much wider than r²SCAN's.", "The ground state's two gaps alone don't show whether spin–orbit coupling has inverted the bands.", "r²SCAN can choose the wrong magnetic order, or give one to a crystal that really has none."], "values": {"mean_charges_e": {"Na": 0.86, "Rh": 0.59, "U": 2.08, "S": -0.83}, "mean_basin_volumes_Å3": {"Na": 9.6, "Rh": 14.1, "U": 18.8, "S": 26.5}}, "structure": {"cell": {"a": 6.072, "b": 10.864, "c": 7.13, "beta": 106.22}, "sites": [["Na", "4g", 0, 0.1594, 0], ["Rh", "4h", 0, 0.3342, 0.5], ["U", "2c", 0, 0, 0.5], ["S", "4i", 0.3008, 0, 0.2905], ["S", "8j", 0.2464, 0.1852, 0.705]], "relaxed_in": "r²SCAN", "starting_structure": "a calculated one from the Alexandria database"}, "ground_state": {"method": "r²SCAN", "program": "our DFT code", "energy_above_hull_meV_per_atom": 28, "magnetic_order": "antiferromagnetic"}, "run_times": {"this_property": ["Our DFT code, r²SCAN single point with Bader charges (22 atoms, 256 k-points, spin-polarised): 16 min on 16 vCPUs (Intel Xeon)."]}}